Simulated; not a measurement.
{"step": "Ta(NH3)I5* → TaI5* + NH3*", "face": "ε-TaN(10-11)", "about": "Part of a network of reactions for the thermal atomic layer deposition of TaN on itself. The slab was cut from the crystal at rev-vdW-DF2's lattice (a = 5.210, c = 2.913 Å), and is 9.2 Å thick, with its lowest 58% of atoms held and N outermost. In rev-vdW-DF2 it had the lowest surface energy of 12 endings with the film's own formula, of 4 low-index faces that aren't polar, each in its smallest cell. In rev-vdW-DF2's tests of this slab with Cl, CO and an adatom, a finer k-mesh than the energies' moved an energy of adsorption by up to 0.02 eV (0.7%), a wider cell (where the site was the same) by 0.006 eV (0.3%), and more held layers by 0.03 eV (1.1%), where the percentages are of those energies' mean size. Vibrations are taken on a rigid slab, so by the reduced mass the stretch of a bond to one of its N, other than H's, can be a quarter or more too low. The film is taken to be this form of the crystal, though it may grow in another, or be amorphous.", "method": "Plane-wave PAW DFT in our DFT code. rev-vdW-DF2 made the structures and vibrations, from starts that learned potentials proposed, and r²SCAN+rVV10, optB88-vdW and RPBE are single points on those structures. optB88-vdW is close kin to rev-vdW-DF2, so their agreement shows little, and RPBE has no dispersion, so it binds large fragments too weakly. A star marks what is adsorbed. Each fragment is alone in its cell on a clean face, where a film that grows is crowded and rough. Energies are electronic, with no zero-point energy unless they say so. The slab is Ta48N48, with its lowest 56 atoms held, in a cell of 1.12 nm² by 27.5 Å, with a dipole correction. Its k-mesh is 2×2 shifted for structures and 3×3 shifted for energies, which are extrapolated from a Gaussian smearing of 0.2 eV. Each energy had a search for lower electronic states. rev-vdW-DF2's also tested for a magnet, and the other methods have spin only where it found one. Wavenumbers are with the slab held still, so by the reduced mass the stretch of a bond to one of its atoms is too low, by up to about half where that atom is much the lighter. Reactants and products are each at their lowest found, and apart, from runs that aren't among those timed here. For a metal complex that any cycle doses, a whole silane, H2, O2, O3 and N2O, that is only among the forms in which it lands from the gas. Atoms count as bonded within 1.22 times the sum of their covalent radii plus 0.1 Å, and hollows of different stacking aren't told apart.", "search": "The learned potential PET-MAD began 36 scans and 80 guesses with the bonds half made, and refined the lowest. Another learned potential climbed from 32 copies of the lowest tops. DFT tried 3 of the lowest paths, and a lower one may exist. Moves between sites and conformers are taken to be faster than the step. One calculator jumped between all these structures, which is the likely cause of any warning on its trajectory's energy.", "known_errors": ["Against 15 barriers of small molecules on Ru, Rh, Ir and NiAl, derived from measurements (three are those of functionals that match molecular beams, one of them RPBE), the mean absolute error was 0.41 eV (46% of the mean size) in rev-vdW-DF2, 0.50 (55%) in r²SCAN+rVV10, 0.35 (39%) in optB88-vdW and 0.16 (18%) in RPBE. On average rev-vdW-DF2 put the 7 from the gas 0.56 eV (77%) too low, the 5 splittings on the surface 0.29 eV (31%) too low and the 3 recombinations 0.28 eV (22%) too high. In rev-vdW-DF2, 29 differences between them of over 0.2 eV (0.87 on average) were 58% off, and 86% had the right sign. So rev-vdW-DF2 missed our pass mark (0.2 eV and 25%, with differences under 50% off and 85% right in sign). RPBE met it. Trends between faces are barely tested. No measured case had a halogen, a precursor or a large ligand, or was on Mo or a silicide.", "In all 26 whole reactions that were checked against tabulated enthalpies (of metal halides, carbonyls and RuO₄), all four methods put the way from the gaseous precursor to the film too far uphill, by a mean 1.6 to 1.9 eV a molecule (47% to 57% of the mean size). Their spread doesn't show this error, and how it's shared among the steps is unknown.", "A random 162 steps were searched again on PET-MAD alone, about three times as hard and from another seed. In rev-vdW-DF2 its top was over 0.1 eV lower (about 14% of a typical barrier) in 24, and that much higher in 11. Only 10 of the lower ones were converged saddles that lead to the products, and those were at most 0.5 eV lower.", "As a test of the program alone, VASP made r²SCAN+rVV10 single points on the same structures for 1099 steps of smaller fragments without spin. Its barriers differed from our DFT code's by a mean 0.004 eV (0.6% of their mean size), and by at most 0.03."], "outcome": "On the lowest proposed path DFT couldn't converge this step's saddle, so the barrier is only an estimate, which may be too high or too low. The top is no stationary point: DFT relaxed it with its reacting coordinates held where PET-MAD's path was highest, and with springs on any other bond within the adsorbate that was about to part. ", "in_rev-vdW-DF2": {"apart": {"Ta(NH3)I5*": "I to 1 Ta; I to 2 Ta; I to 3 Ta", "NH3*": "N to 1 Ta"}, "at_the_top": {"bonds_to_the_slab_Å": {"I2–Ta(s)": [2.92, 3.18], "I3–Ta(s)": [2.86], "I6–Ta(s)": [2.86, 3.18]}, "own_bonds_Å": {"Ta1–I2": 3.05, "Ta1–I3": 2.92, "Ta1–I4": 2.71, "Ta1–I5": 2.72, "Ta1–I6": 2.92, "Ta1–N7": 2.26}, "bader_charge_e": -0.95, "bader_charges_e": {"Ta1": 1.45, "I2": -0.54, "I3": -0.51, "I4": -0.47, "I5": -0.47, "I6": -0.5, "N7": -1.08}, "work_function_eV": {"clean": 4.28, "with_it": 3.96}, "d_band_centre_of_the_bonded_atoms_when_clean_eV": 0.88, "moment_of_the_cell_μB": 1.86, "largest_move_of_a_slab_atom_Å": 0.09, "wavenumbers_cm-1": "14 20 25 31 38 44 46 58 60 63 75 91 96 102 108 116 122 123 159 172 181 386 637 647 1227 1579 1599 3295 3386 3408", "structure_Å": "Ta1 0.00 0.00 3.17; I2 2.05 1.69 1.68; I3 1.65 -2.19 2.17; I4 -1.16 2.36 3.81; I5 -0.97 -1.69 5.07; I6 -2.38 -0.79 1.68; N7 1.62 0.43 4.69; H8 2.54 0.08 4.44; H9 1.35 -0.01 5.58; H10 1.70 1.44 4.87; Ta(s) 0.34 0.89 -0.87; Ta(s) 2.56 3.53 -0.53; Ta(s) 2.57 -1.73 -0.49; Ta(s) -1.54 -1.75 -1.23; Ta(s) -2.85 0.98 -0.53"}}, "notes": ["TaI5* has no energy, as it relaxed to TaI2* + 3 I*.", "Past the top further bonds part, to give TaI3* + NH3* + 2 I*, so the path doesn't end at the equation's products, and any backward rate follows only from detailed balance."], "run_times": ["a search for a fragment's poses with the learned potential PET-MAD (106 atoms): 952 s on 16 vCPUs (Intel Xeon).", "a search for a step's saddles with the learned potential PET-MAD (106 atoms): 5,274 s on 16 vCPUs (Intel Xeon).", "rev-vdW-DF2 search for a saddle and its ends in our DFT code, with the learned potential PET-MAD choosing the steps (106 atoms): 37,364 s on 16 vCPUs (Intel Xeon).", "rev-vdW-DF2 relaxation of a slab in our DFT code (96 atoms): 72 s on 16 vCPUs (AMD EPYC).", "rev-vdW-DF2 single point on a slab in our DFT code, with a search for lower electronic states, 2 runs (96 atoms): 88 to 674 s each on 16 vCPUs (AMD EPYC, Intel Xeon).", "r²SCAN+rVV10 single point on a slab in our DFT code, with a search for lower electronic states (96 atoms): 280 s on 16 vCPUs (AMD EPYC).", "optB88-vdW single point on a slab in our DFT code, with a search for lower electronic states (96 atoms): 127 s on 16 vCPUs (Intel Xeon).", "RPBE single point on a slab in our DFT code, with a search for lower electronic states (96 atoms): 103 s on 16 vCPUs (Intel Xeon).", "searches for saddles and their ends with a learned potential, and not DFT (106 atoms): 75 s on one shared H100.", "rev-vdW-DF2 single point on a slab in our DFT code, with a search for lower electronic states (106 atoms): 313 s on 32 vCPUs (AMD EPYC).", "r²SCAN+rVV10 single point on a slab in our DFT code, with a search for lower electronic states (106 atoms): 1,696 s on 32 vCPUs (AMD EPYC).", "optB88-vdW single point on a slab in our DFT code, with a search for lower electronic states (106 atoms): 726 s on 32 vCPUs (AMD EPYC).", "RPBE single point on a slab in our DFT code, with a search for lower electronic states (106 atoms): 316 s on 32 vCPUs (AMD EPYC).", "rev-vdW-DF2 force constants of an adsorbate by finite differences in our DFT code, 2 runs (106 atoms): 2,807 to 2,939 s each on 16 vCPUs (Intel Xeon)."]}